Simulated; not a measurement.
{"formula": "Rb2BrClF8", "space_group": "Immm", "property": "band gap", "method": {"name": "HSE06, without phonons or spin–orbit coupling, but for the values that name the coupling", "program": "dft"}, "notes": ["Coordinates of k are in the reciprocal axes of the conventional cell."], "structure": {"cell": {"a": 5.308, "b": 6.594, "c": 11.707}, "sites": [["Rb", "4i", 0, 0, 0.2857], ["Br", "2b", 0, 0.5, 0.5], ["Cl", "2d", 0.5, 0, 0.5], ["F", "4h", 0, 0.2117, 0.5], ["F", "4j", 0.5, 0, 0.1643], ["F", "8l", 0, 0.3073, 0.1111]], "relaxed_in": "r²SCAN", "starting_structure": "a calculated one, made by putting other elements into a structure from the Materials Project or the Crystallography Open Database and relaxing it with the learned potential PET-OMat"}, "values": {"band_gap_eV": 5.08, "gap_type": "direct", "valence_top_at": "zone-boundary point k = (0, 0, 1)", "conduction_bottom_at": "zone-boundary point k = (0, 0, 1)", "least_direct_gap_eV": 5.08, "band_gap_with_spin_orbit_eV": 5.08}, "ground_state": {"method": "r²SCAN", "program": "dft", "energy_above_hull_meV_per_atom": 22, "band_gap_eV": 3.71, "magnetic_order": "none"}, "notes_on_the_results": {"notes": ["Spin–orbit coupling doesn't change the gap in r²SCAN on this structure, and so is taken not to change HSE06's."], "on_the_method": {"known_error": "In our tests on ten ionic halides to which it gave 4 to 6 eV, HSE06 was 1.1 to 2.6 eV narrower than the measured band gap."}}, "run_times": {"this_property": ["HSE06 single point with band energies (12 atoms, 32 k-points, bands at 5 k-points): 11 s on 16 vCPUs (Intel Xeon Platinum 8488C).", "r²SCAN+SOC single point with band energies (12 atoms, 48 k-points, with a search for the band edges over many further k-points): 7 s on 16 vCPUs (AMD EPYC).", "Together these used 4.8 vCPU-minutes.", "Of these, the runs added for a study of the band edges with spin–orbit coupling (methods run: r²SCAN+SOC) used 1.9 vCPU-minutes.", "A calculation may also rest on runs that weren't added for it."]}}